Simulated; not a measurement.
{"formula": "Ba2MgZn3Si4", "space_group": "P-4m2", "property": "Bader charges", "method": {"name": "r²SCAN, with Bader's analysis of the density", "program": "our DFT code", "known_error": "In our tests on over 100 crystals, our DFT code's and VASP's mean charges of an element differed by 0.01 e in the median, and by about 0.3 e at most, in perchlorates, where our DFT code's match a calculation with all the electrons."}, "notes": ["Sites are numbered by element in the order of the structure's list, and are given only where an element's atoms differ by 0.05 e or more.", "A Bader charge is not an oxidation state: in a salt it's usually smaller, and in an alloy it also counts how the atoms share the space.", "Our own script averages the atoms' charges, and gives any maximum of the density on a bond between two like atoms of a non-metal or metalloid to those atoms.", "Electrons between the atoms, as in an electride, count as an atom's unless the density has a maximum there."], "structure": {"cell": {"a": 4.446, "c": 10.802}, "sites": [["Ba", "2g", 0, 0.5, 0.2558], ["Mg", "1a", 0, 0, 0], ["Zn", "1b", 0.5, 0.5, 0], ["Zn", "2g", 0, 0.5, 0.6255], ["Si", "1c", 0.5, 0.5, 0.5], ["Si", "1d", 0, 0, 0.5], ["Si", "2g", 0, 0.5, 0.862]], "relaxed_in": "r²SCAN", "starting_structure": "a calculated one from the Alexandria database"}, "values": {"mean_charges_e": {"Ba": 1.21, "Mg": 1.54, "Zn": 0.0, "Si": -0.99}, "charges_of_unlike_sites_e": {"Si1": -0.51, "Si2": -0.5, "Si3": -1.48}, "mean_basin_volumes_Å3": {"Ba": 25.2, "Mg": 6.7, "Zn": 17.1, "Si": 26.3}}, "ground_state": {"method": "r²SCAN", "program": "our DFT code", "energy_above_hull_meV_per_atom": 53, "magnetic_order": "none"}, "run_times": {"this_property": ["Our DFT code, r²SCAN single point with Bader charges (10 atoms, 384 k-points): 25 s on 4 vCPUs (AMD EPYC)."]}}